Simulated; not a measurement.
{"series": "Guests making the same hops into vacancies of amorphous Ta₅₀C₂₅N₂₅, in which only the guest changes", "guest": "Re", "host": "amorphous Ta₅₀C₂₅N₂₅", "what": "One Re atom on a site of Ta, hopping into a vacancy of that site's element beside it. A real glass needn't diffuse by vacancies, which can close up, above all when it's warm.", "method": "Plane-wave PAW DFT in our DFT code, in neutral cells at the host's own lattice, with a Gaussian smearing of 0.1 eV and no vibrational terms. r²SCAN relaxed the atoms to about 0.025 eV/Å, and ran climbing-image elastic bands to 0.06, at the one k-point (¼, ¼, ¼) and without the program's default test that a top has only one unstable direction. Its energies are single points with a search for lower electronic states, on a shifted 2×2×2 mesh, with a smooth cutoff centred on 510 eV, and are extrapolated to no smearing. PBEsol and RPBE have the same structures, scaled to the host's volume in that functional, with no relaxation or search of their own, so a very low barrier can come out negative. They start from r²SCAN's state, or for a foreign guest from V to Ni afresh, with a moment on it.", "search": "The learned potential PET-MAD-S 1.6 tried 24 random vacancies, each with up to three of its nearest like atoms. 22 stayed open at both ends of a hop with a barrier, and each took its easiest such hop. r²SCAN ran 12 of them for the host's own atom, and these are among those that it confirmed. So they aren't a fair sample of all its sites, and probably favour that atom over a guest. A guest starts from that atom's band. The potential also relaxed three bowed paths for it, and r²SCAN ran the lowest that went another way, if that was about as low. Other neighbours' hops, and the vacancy's way back round the guest, weren't tried.", "definitions": "The substitution energy is that of exchanging a host atom for the guest, with both elements as reservoirs. It and the binding count from any lower state to which the host relaxed once its atom was put back (host_settled_by_eV). A vacancy's formation energy is against its own element too. The binding is positive where the guest makes the vacancy cheaper to form. The barrier is the path's top over its start. The activation over the host's own atom is the guest's barrier, less that atom's on the same hop and less the binding. An element's reference is its crystal, relaxed in each functional: hexagonal close-packed Re; body-centred cubic Ta. A rate is (kT/h) exp(−barrier/kT), with that prefactor assumed, for a guest that is already at the start. It ignores the hop back, and so is no rate of diffusion. Neighbours lie within 0.45 Å of the sum of the two covalent radii. Charges and volumes are Bader's, and are null where the program warned of unstable basins at or beside the guest, and for Be, whose charges proved erratic. Moments are Hirshfeld's, and in a host that is otherwise no magnet a small one on the cell alone may be an artefact. atoms_near lists those within 3.6 Å of the guest, by their x, y and z from it in Å. band is at the one k-point, and gives each image's distance of the guest from its start in Å, and its energy in eV. Of the other bands, an unfinished one was usually stopped as too high, so its top is no saddle, and one to no well ends under 0.05 eV below its top. band's_warnings are the program's own codes. estimated_change_at_a_relaxed_volume_eV comes from the pressures and the bulk modulus, and isn't included in any value.", "lab_check": "This sort of host hasn't been checked. In metallic glasses, changes between guests in the main method's mean activation over the host's own atom missed those in measured activation energies of diffusion by 105% of their size.", "known_errors": "Sites differ, and one guest's barriers in one host scatter by a median 60% of their mean. A missed path leaves a barrier too high. Twice as many bowed paths from another seed moved 48 barriers by a mean of 0.000 eV (0.0% of their mean size). Going from the one k-point to the mesh moved 1309 barriers of voids and vacancies by a mean of 0.05 eV (5% of their mean size), and a 3×3×3 mesh then moved 16 voids' barriers by a mean of 0.02 eV (1% of their mean size). VASP's r²SCAN, on the same structures, differed from 23 barriers by a mean of 0.005 eV (0.5% of their mean size). The test of a top's order left 13 voids' barriers unchanged, 12 of them in metallic glasses. Three more, in trial cells of nitrides, gave no comparison, as the repeat found a lower start. No larger cell was tried.", "the_host": {"cells": "3 periodic cells with no surface, chosen from four or five for a low energy and no strong Bragg peak, though so small a cell can be partly ordered or demixed. Learned potentials quenched them from the melt (NEP89, under 1 GPa, at about 800 K/ps; PET-MAD-S 1.6 at about 400 K/ps), with springs to keep hot anions from pairing. The learned PET-MAD-S 1.6 annealed each briefly and kept whichever of 370 or more local disturbances, swaps of unlike atoms among them, lowered it, and r²SCAN relaxed it to about zero stress. Such a glass can still settle further, and a deposited film can be more porous, less pure or crystalline.", "atoms_in_a_cell": {"C": 28, "N": 28, "Ta": 56}, "in_r²SCAN_without_spin": {"density_g_cm3": 13.26, "one_cell's_rough_bulk_modulus_GPa": 240, "states_at_the_Fermi_level_per_eV_and_atom": 0.29, "mean_Bader_charges_e": {"C": -1.75, "N": -1.7, "Ta": 1.73}}}, "over_the_hops": {"on_Ta_sites": {"substitution_energy_eV": {"count": 4, "mean": {"r²SCAN": 1.56, "PBEsol": 1.53, "RPBE": 1.44}, "r²SCAN's_range": [0.29, 2.88], "r²SCAN's_standard_error": 0.54, "methods'_agreement_beyond_0.05_eV": {"on_each_member's_sign": {"agree": 4, "disagree": 0}, "on_each_pair's_order": {"agree": 6, "disagree": 0}}}, "binding_to_the_vacancy_eV": {"count": 4, "mean": {"r²SCAN": -0.31, "PBEsol": -0.25, "RPBE": -0.26}, "r²SCAN's_range": [-0.73, 0.0], "r²SCAN's_standard_error": 0.16, "methods'_agreement_beyond_0.05_eV": {"on_each_member's_sign": {"agree": 3, "disagree": 0, "too_close_to_tell": 1}, "on_each_pair's_order": {"agree": 5, "disagree": 0, "too_close_to_tell": 1}}}, "barrier_eV": {"count": 4, "mean": {"r²SCAN": 1.38, "PBEsol": 1.54, "RPBE": 1.36}, "r²SCAN's_range": [0.97, 1.8], "r²SCAN's_standard_error": 0.17, "methods'_agreement_beyond_0.05_eV": {"on_each_member's_sign": {"agree": 4, "disagree": 0}, "on_each_pair's_order": {"agree": 6, "disagree": 0}}}, "activation_over_the_host's_own_atom_eV": {"count": 4, "mean": {"r²SCAN": 0.35, "PBEsol": 0.46, "RPBE": 0.37}, "r²SCAN's_range": [-0.78], "r²SCAN's_standard_error": 0.4, "methods'_agreement_beyond_0.05_eV": {"on_each_member's_sign": {"agree": 4, "disagree": 0}, "on_each_pair's_order": {"agree": 6, "disagree": 0}}}}}, "hops": [{"hop": 1, "cell": 1, "between_sites_of": "Ta", "barrier_eV": {"r²SCAN": 1.8, "PBEsol": 2.1, "RPBE": 1.83}, "end_over_start_eV": {"r²SCAN": 0.68, "PBEsol": 0.43, "RPBE": 0.73}, "substitution_energy_eV": {"r²SCAN": 0.29, "PBEsol": 0.34, "RPBE": 0.32}, "binding_to_the_vacancy_eV": {"r²SCAN": -0.35, "PBEsol": -0.31, "RPBE": -0.29}, "activation_over_the_host's_own_atom_eV": {"r²SCAN": 0.61, "PBEsol": 0.84, "RPBE": 0.58}, "barrier_of_the_host's_own_atom_eV": {"r²SCAN": 1.54, "PBEsol": 1.58, "RPBE": 1.54}, "vacancy's_formation_energy_with_no_guest_eV": {"r²SCAN": 2.7, "PBEsol": 3.16, "RPBE": 2.43}, "log10_of_the_hop's_rate_per_s": {"100 °C": {"r²SCAN": -11.5, "PBEsol": -15.4, "RPBE": -11.9, "spread": 3.9}, "400 °C": {"r²SCAN": -0.4, "PBEsol": -2.6, "RPBE": -0.6, "spread": 2.2}}, "in_r²SCAN": {"with_no_vacancy": {"distance_from_the_site_Å": 0.1, "neighbours": {"C": {"count": 3, "shortest_Å": 2.05, "mean_Å": 2.14}, "Ta": {"count": 11, "shortest_Å": 2.76, "mean_Å": 3.07}}, "charge_e": -0.16, "volume_Å³": 18.5, "moment_μB": 0.0}, "at_the_start": {"neighbours": {"C": {"count": 3, "shortest_Å": 2.02, "mean_Å": 2.1}, "Ta": {"count": 10, "shortest_Å": 2.67, "mean_Å": 3.11}}, "charge_e": 0.14, "volume_Å³": 18.9, "moment_μB": 0.0, "atoms_near": "C 0.40 -1.12 -1.63; C 0.89 1.77 0.53; C -1.85 -1.12 0.53; Ta -2.51 0.74 -0.55; Ta -1.59 0.01 2.40; Ta -0.01 0.53 -2.87; Ta 0.84 -2.76 -0.47; Ta 1.63 0.81 2.41; Ta -0.02 2.83 -1.16; Ta -1.80 -2.15 -1.53; Ta -0.74 2.70 1.65; N -1.71 1.92 -2.12; C -2.67 1.64 1.45; Ta 1.70 -2.14 2.25"}, "at_the_top": {"neighbours": {"C": {"count": 2, "shortest_Å": 1.98, "mean_Å": 2.0}, "Ta": {"count": 8, "shortest_Å": 2.7, "mean_Å": 3.15}}, "charge_e": -0.08, "volume_Å³": 22.8, "moment_μB": 0.6, "cell's_moment_μB": 0.6, "moment's_size_in_each_method_μB": {"r²SCAN": 0.6, "PBEsol": 0.0, "RPBE": 0.0}, "atoms_near": "C -0.89 -0.94 -1.50; C -0.03 1.99 0.34; Ta 0.83 0.86 2.42; Ta -0.04 -2.66 -0.49; Ta 0.84 -2.06 2.14; Ta -2.26 -0.04 2.13; Ta -0.76 0.59 -3.06; C -2.93 -1.30 0.50; Ta -3.24 0.52 -0.67; N 1.82 -2.93 0.35; Ta -1.50 2.76 1.51; C 0.58 2.01 -2.79; N -2.35 1.70 -2.04; Ta -0.85 3.15 -1.51"}, "moving_most_across_the_top": "the guest", "at_the_end": {"neighbours": {"C": {"count": 2, "shortest_Å": 1.99, "mean_Å": 2.06}, "N": {"count": 2, "shortest_Å": 2.15, "mean_Å": 2.16}, "Ta": {"count": 7, "shortest_Å": 2.9, "mean_Å": 3.16}}, "charge_e": 0.97, "volume_Å³": 17.0, "moment_μB": 0.0}, "jump_Å": 2.49, "neighbours_left_behind": 9, "other_atoms_that_moved_over_1_Å": [], "band": [[0.0, 0.0], [0.2, 0.6], [0.8, 1.85], [1.4, 1.32], [1.7, 1.33], [1.9, 0.45], [2.1, 0.79], [2.5, 0.66]], "band's_warnings": ["neb_end_point"], "moved_with_spin": false, "rise_in_the_cell's_pressure_from_start_to_top_GPa": 0.95, "estimated_change_at_a_relaxed_volume_eV": {"barrier": 0.01}}}, {"hop": 2, "cell": 2, "between_sites_of": "Ta", "barrier_eV": {"PBEsol": 1.59, "RPBE": 1.38}, "end_over_start_eV": {"r²SCAN": -0.13, "PBEsol": -0.22, "RPBE": -0.11}, "substitution_energy_eV": {"r²SCAN": 1.79, "PBEsol": 1.9, "RPBE": 1.6}, "binding_to_the_vacancy_eV": {"r²SCAN": -0.73, "PBEsol": -0.59, "RPBE": -0.65}, "activation_over_the_host's_own_atom_eV": {"PBEsol": 1.06, "RPBE": 1.12}, "barrier_of_the_host's_own_atom_eV": {"PBEsol": 1.12, "RPBE": 0.91}, "vacancy's_formation_energy_with_no_guest_eV": {"r²SCAN": 2.4, "PBEsol": 2.93, "RPBE": 2.15}, "log10_of_the_hop's_rate_per_s": {"100 °C": {"r²SCAN": -7.1, "PBEsol": -8.6, "RPBE": -5.8, "spread": 2.8}, "400 °C": {"r²SCAN": 2.0, "PBEsol": 1.3, "RPBE": 2.8, "spread": 1.5}}, "in_r²SCAN": {"with_no_vacancy": {"distance_from_the_site_Å": 0.7, "neighbours": {"C": {"count": 3, "shortest_Å": 2.07, "mean_Å": 2.17}, "N": {"count": 1, "shortest_Å": 2.13, "mean_Å": 2.13}, "Ta": {"count": 6, "shortest_Å": 2.7, "mean_Å": 2.81}}, "charge_e": 0.46, "volume_Å³": 15.2, "moment_μB": 0.0}, "at_the_start": {"neighbours": {"C": {"count": 3, "shortest_Å": 2.03, "mean_Å": 2.09}, "N": {"count": 1, "shortest_Å": 2.18, "mean_Å": 2.18}, "Ta": {"count": 5, "shortest_Å": 2.84, "mean_Å": 2.9}}, "charge_e": 0.85, "volume_Å³": 16.2, "moment_μB": 0.0, "atoms_near": "C 0.49 1.39 -1.40; C 0.61 1.12 1.66; C 1.15 -1.27 -1.31; N -1.89 -0.94 -0.56; Ta -2.45 1.14 -0.89; Ta -0.09 -0.31 -2.86; Ta -0.64 -2.68 -0.85; Ta 0.06 2.87 0.32; N -1.82 -1.07 2.01; Ta -1.60 0.93 2.34; C 0.50 -2.83 0.95; C 1.44 2.50 -1.38"}, "at_the_top": {"neighbours": {"C": {"count": 3, "shortest_Å": 2.01, "mean_Å": 2.08}, "Ta": {"count": 7, "shortest_Å": 2.81, "mean_Å": 3.32}}, "charge_e": 0.87, "volume_Å³": 19.8, "moment_μB": 0.8, "cell's_moment_μB": 0.9, "moment's_size_in_each_method_μB": {"r²SCAN": 0.8, "PBEsol": 0.0, "RPBE": 0.0}}, "moving_most_across_the_top": "the guest", "at_the_end": {"neighbours": {"C": {"count": 4, "shortest_Å": 1.96, "mean_Å": 2.21}, "Ta": {"count": 8, "shortest_Å": 2.94, "mean_Å": 3.29}}, "charge_e": 0.96, "volume_Å³": 17.6, "moment_μB": 0.0}, "jump_Å": 2.22, "neighbours_left_behind": 4, "other_atoms_that_moved_over_1_Å": [], "band": [[0.0, 0.0], [0.2, 0.36], [0.6, 0.49], [1.3, 1.37], [1.8, 0.46], [2.2, -0.13], [2.2, -0.27]], "other_bands'_tops_eV": ["1.37"], "moved_with_spin": false, "rise_in_the_cell's_pressure_from_start_to_top_GPa": 0.44, "estimated_change_at_a_relaxed_volume_eV": {"barrier": 0.0}}}, {"hop": 3, "cell": 2, "between_sites_of": "Ta", "barrier_eV": {"r²SCAN": 1.28, "PBEsol": 1.36, "RPBE": 1.29}, "end_over_start_eV": {"r²SCAN": 0.73, "PBEsol": 0.57, "RPBE": 0.7}, "substitution_energy_eV": {"r²SCAN": 1.27, "PBEsol": 1.2, "RPBE": 1.17}, "binding_to_the_vacancy_eV": {"r²SCAN": -0.17, "PBEsol": -0.06, "RPBE": -0.14}, "activation_over_the_host's_own_atom_eV": {"r²SCAN": 0.46, "PBEsol": 0.6, "RPBE": 0.48}, "barrier_of_the_host's_own_atom_eV": {"r²SCAN": 0.99, "PBEsol": 0.83, "RPBE": 0.94}, "vacancy's_formation_energy_with_no_guest_eV": {"r²SCAN": 2.45, "PBEsol": 3.0, "RPBE": 2.22}, "log10_of_the_hop's_rate_per_s": {"100 °C": {"r²SCAN": -4.4, "PBEsol": -5.5, "RPBE": -4.5, "spread": 1.1}, "400 °C": {"r²SCAN": 3.6, "PBEsol": 3.0, "RPBE": 3.5, "spread": 0.6}}, "in_r²SCAN": {"with_no_vacancy": {"distance_from_the_site_Å": 0.2, "neighbours": {"C": {"count": 3, "shortest_Å": 1.99, "mean_Å": 2.16}, "N": {"count": 1, "shortest_Å": 2.12, "mean_Å": 2.12}, "Ta": {"count": 11, "shortest_Å": 2.66, "mean_Å": 3.12}}, "charge_e": 0.38, "volume_Å³": 17.0, "moment_μB": 0.0}, "at_the_start": {"neighbours": {"C": {"count": 3, "shortest_Å": 2.01, "mean_Å": 2.12}, "N": {"count": 1, "shortest_Å": 2.09, "mean_Å": 2.09}, "Ta": {"count": 10, "shortest_Å": 2.86, "mean_Å": 3.18}}, "charge_e": 0.68, "volume_Å³": 17.8, "moment_μB": 0.0, "atoms_near": "C -1.31 -0.25 -1.50; C -1.35 0.54 1.43; N 1.24 0.61 1.57; C 1.62 0.61 -1.54; Ta -2.82 -0.48 0.05; Ta 2.55 1.64 0.13; Ta -0.12 -0.52 2.99; Ta 0.53 -0.61 -2.95; Ta 2.69 -1.23 -0.85; Ta -1.10 -2.54 -1.64; C 1.13 -2.50 -1.71; Ta 0.71 -3.15 0.42; Ta 2.45 -1.00 1.91; C -2.76 0.82 1.89; Ta 0.78 2.48 -2.33; N 0.97 -2.35 2.44; Ta -1.98 2.19 -1.96"}, "at_the_top": {"neighbours": {"C": {"count": 3, "shortest_Å": 2.04, "mean_Å": 2.22}, "N": {"count": 1, "shortest_Å": 2.19, "mean_Å": 2.19}, "Ta": {"count": 11, "shortest_Å": 2.89, "mean_Å": 3.27}}, "charge_e": 0.71, "volume_Å³": 16.8, "moment_μB": 0.7, "cell's_moment_μB": 0.8, "moment's_size_in_each_method_μB": {"r²SCAN": 0.6, "PBEsol": 0.0, "RPBE": 0.5}, "atoms_near": "C -0.66 1.64 -1.00; C -1.19 -1.35 1.02; N 1.44 -1.40 0.87; C 2.02 1.17 1.02; Ta -1.36 0.21 2.55; Ta 2.83 -0.37 -0.49; Ta -1.60 0.15 -2.46; N -0.88 2.17 2.14; Ta 1.12 0.58 -2.95; C -0.99 -2.29 -2.03; C -2.61 -1.19 1.50; C 2.06 -1.30 -2.26; Ta -2.34 -2.35 -0.50; Ta 2.19 -0.23 2.53; Ta 2.07 2.64 -0.38; Ta -3.02 1.53 -0.33; Ta 0.07 -2.42 2.41; N -3.22 -0.44 -1.10; C -3.20 0.26 1.51; Ta 0.97 2.34 2.52"}, "moving_most_across_the_top": "the guest", "at_the_end": {"neighbours": {"C": {"count": 3, "shortest_Å": 2.13, "mean_Å": 2.15}, "N": {"count": 2, "shortest_Å": 2.15, "mean_Å": 2.19}, "Ta": {"count": 9, "shortest_Å": 2.76, "mean_Å": 3.14}}, "charge_e": 0.86, "volume_Å³": 15.6, "moment_μB": 0.0}, "jump_Å": 2.61, "neighbours_left_behind": 8, "other_atoms_that_moved_over_1_Å": [], "band": [[0.0, 0.0], [0.6, 0.2], [1.1, 0.67], [1.4, 0.79], [1.7, 1.16], [2.0, 1.37], [2.6, 0.81]], "moved_with_spin": false, "rise_in_the_cell's_pressure_from_start_to_top_GPa": 0.12, "estimated_change_at_a_relaxed_volume_eV": {"barrier": 0.01}}}, {"hop": 4, "cell": 3, "between_sites_of": "Ta", "barrier_eV": {"r²SCAN": 0.97, "RPBE": 0.92}, "end_over_start_eV": {"r²SCAN": -1.42, "PBEsol": -1.45, "RPBE": -1.35}, "substitution_energy_eV": {"r²SCAN": 2.88, "PBEsol": 2.66, "RPBE": 2.66}, "binding_to_the_vacancy_eV": {"r²SCAN": 0.0, "PBEsol": -0.01, "RPBE": 0.02}, "activation_over_the_host's_own_atom_eV": {"r²SCAN": -0.78, "PBEsol": -0.66, "RPBE": -0.71}, "barrier_of_the_host's_own_atom_eV": {"r²SCAN": 1.76, "PBEsol": 1.78, "RPBE": 1.61}, "vacancy's_formation_energy_with_no_guest_eV": {"PBEsol": 3.62, "RPBE": 2.88}, "log10_of_the_hop's_rate_per_s": {"100 °C": {"r²SCAN": -0.2, "PBEsol": -2.1, "RPBE": 0.5, "spread": 2.6}, "400 °C": {"r²SCAN": 5.9, "PBEsol": 4.8, "RPBE": 6.3, "spread": 1.5}}, "in_r²SCAN": {"with_no_vacancy": {"distance_from_the_site_Å": 0.2, "neighbours": {"C": {"count": 1, "shortest_Å": 2.3, "mean_Å": 2.3}, "N": {"count": 4, "shortest_Å": 2.03, "mean_Å": 2.12}, "Ta": {"count": 7, "shortest_Å": 2.73, "mean_Å": 2.98}}, "charge_e": 0.91, "volume_Å³": 15.5, "moment_μB": 0.0}, "at_the_start": {"neighbours": {"C": {"count": 1, "shortest_Å": 1.96, "mean_Å": 1.96}, "N": {"count": 4, "shortest_Å": 1.96, "mean_Å": 2.17}, "Ta": {"count": 7, "shortest_Å": 2.67, "mean_Å": 3.25}}, "charge_e": 1.42, "volume_Å³": 14.6, "moment_μB": 0.3, "cell's_moment_μB": 0.5, "moment's_size_in_each_method_μB": {"r²SCAN": 0.4, "PBEsol": 0.0, "RPBE": 0.0}, "atoms_near": "N 1.59 -0.60 0.97; C -1.06 0.93 1.36; N -1.00 -1.70 0.34; N -0.28 1.32 -1.58; N 1.31 -1.61 -1.65; Ta -0.36 2.64 0.19; Ta 3.04 -0.49 -0.49; Ta -0.51 -2.75 -1.44; N -2.11 -1.30 -2.09; Ta -2.98 -1.40 -0.08; Ta 1.65 2.08 -2.12; Ta -1.04 0.31 -3.37; Ta 1.74 -2.57 1.82"}, "at_the_top": {"neighbours": {"C": {"count": 1, "shortest_Å": 1.99, "mean_Å": 1.99}, "N": {"count": 3, "shortest_Å": 1.93, "mean_Å": 2.23}, "Ta": {"count": 9, "shortest_Å": 2.55, "mean_Å": 3.29}}, "charge_e": 0.73, "volume_Å³": 18.3, "moment_μB": 0.0}, "moving_most_across_the_top": "the guest", "at_the_end": {"neighbours": {"C": {"count": 2, "shortest_Å": 2.04, "mean_Å": 2.16}, "N": {"count": 3, "shortest_Å": 2.0, "mean_Å": 2.16}, "Ta": {"count": 10, "shortest_Å": 2.88, "mean_Å": 3.19}}, "charge_e": 0.88, "volume_Å³": 15.6, "moment_μB": 0.0}, "jump_Å": 2.09, "neighbours_left_behind": 6, "other_atoms_that_moved_over_1_Å": [], "band": [[0.0, 0.0], [0.2, 0.29], [0.9, 0.91], [1.6, -0.33], [1.9, -0.65], [2.0, -1.3], [2.1, -1.51]], "moved_with_spin": false, "rise_in_the_cell's_pressure_from_start_to_top_GPa": 0.39, "estimated_change_at_a_relaxed_volume_eV": {"barrier": 0.01}}}], "run_times": ["r²SCAN relaxations and elastic bands in our DFT code, for a hop into a vacancy, 4 runs (111 atoms): 32 to 45 s each on one H200.", "searches for lower electronic states, and single points in r²SCAN, PBEsol and RPBE, in our DFT code, 6 runs (111 to 112 atoms): 37 to 116 s each on one H200.", "a search for paths on the learned potential PET-MAD-S 1.6, 4 runs (111 atoms): 634 to 814 s each on 4 vCPUs (AMD EPYC).", "r²SCAN relaxations and elastic bands in our DFT code, for a hop into a vacancy, 4 runs (111 atoms): 35 to 85 s each on one H100.", "searches for lower electronic states, and single points in r²SCAN, PBEsol and RPBE, in our DFT code, 9 runs (111 to 112 atoms): 41 to 156 s each on one H100.", "r²SCAN relaxations in our DFT code, of a guest on the host's site, 4 runs (112 atoms): 232 to 822 s each on 8 vCPUs (AMD EPYC 9755, Intel Xeon).", "r²SCAN relaxation of an element's crystal in our DFT code, 2 runs (1 to 2 atoms): 11 to 13 s each on 8 vCPUs (AMD EPYC).", "PBEsol relaxation of an element's crystal in our DFT code, 2 runs (1 to 2 atoms): 8 to 9 s each on 8 vCPUs (AMD EPYC).", "RPBE relaxation of an element's crystal in our DFT code, 2 runs (1 to 2 atoms): 9 to 10 s each on 8 vCPUs (AMD EPYC)."]}